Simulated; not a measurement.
{"formula": "Na4OI2", "space_group": "I4/mmm", "property": "lattice thermal conductivity", "of": {"temperature_K": 300}, "method": {"name": "the phonons' Boltzmann equation with three-phonon, four-phonon and isotope scattering, and wave-like tunnelling between branches, on forces from r²SCAN", "program": "The DFT code, phono3py 4.13 and FourPhonon 1.3, with our own scripts for the force constants", "known_error": "In our test of r²SCAN near 300 K on 7 crystals with such strongly damped phonons, it was typically a factor of 1.4 from the measured value, and mostly too low."}, "notes": ["The conductivity is a mean over directions, for the perfect lattice as it is at 0 K, whether or not that survives to this temperature.", "The force constants were fitted to the forces in 98 randomly displaced supercells, with Born charges found by perturbation theory with r²SCAN.", "The strongest bonds set the cubic forces' share, which says little of a loosely held atom.", "The carriers' medians are weighted by the heat that each mode carries, and that of the free path needn't be the product of the other two. These medians follow whichever modes still carry the heat, so more scattering can raise them.", "Branches are counted from the lowest at each wavevector.", "The phonons' mesh has 1,690 wavevectors, and a listed mode's share of the heat is that of all its equivalent wavevectors together. The modes nearest Γ also stand for the longer waves that the mesh misses, so their shares, and those of the lowest frequencies, depend on the mesh. The four-phonon rates are sampled at random, so the lifetime and share of a mode that is scattered mostly that way can be far off.", "Tunnelling between branches is in the conductivity, and is left out of the shares of the heat and of the medians.", "An element's sites are numbered in the order in which the structure lists them.", "Wavevectors q are in the reciprocal axes of the conventional cell.", "The values leave out spin–orbit coupling.", "The remaining notes are on the crystal's structure and ground state.", "The gap in r²SCAN is typically 20 to 30% too narrow, by our tests."], "caution": "Some of these results are doubtful; see the notes after them.", "values": {"conductivity_W_per_m_K": 1.3, "conductivity_by_axis_W_per_m_K": {"a": 1.5, "b": 1.5, "c": 0.84}, "isotopically_pure_conductivity_W_per_m_K": 1.3, "conductivity_in_100_nm_grains_W_per_m_K": 1.0, "conductivity_by_axis_within_one_100_nm_grain_W_per_m_K": {"a": 1.2, "b": 1.2, "c": 0.61}, "frequency_below_which_heat_is_carried_in_100_nm_grains_cm-1": {"50%": 45, "90%": 203}, "percent_of_heat_by_the_lowest_three_branches_in_100_nm_grains": 65, "lattice_thermal_diffusivity_mm2_per_s": 0.8, "isochoric_heat_capacity_MJ_per_m3_K": 1.59, "heat_carriers": {"median_free_path_nm": 13, "median_speed_km_per_s": 1.8, "median_lifetime_ps": 6.4, "percent_of_heat_capacity_that_carries_half_the_heat": 1.3}, "frequency_below_which_heat_is_carried_cm-1": {"50%": 38, "90%": 188}, "percent_of_heat_by_frequency_cm-1": {"0 to 25": 32, "25 to 50": 33, "50 to 75": 14, "75 to 100": 1, "100 to 125": 3, "125 to 150": 3, "150 to 175": 3, "175 to 200": 3, "200 to 225": 2, "225 to 250": 2, "over 250": 5}, "percent_of_heat_by_branch": {"1": 28, "2": 20, "3": 23, "4": 2, "5": 3, "6": 1, "7 to 21": 22}, "modes_that_carry_the_most_heat": [{"branch": 3, "at": "q = (1/13, 0, 1/5)", "equivalent_wavevectors": 8, "frequency_cm-1": 23, "speed_km_per_s": 3.2, "lifetime_ps": 23, "percent_of_heat": 4.0}, {"branch": 3, "at": "q = (1/13, 0, 0)", "equivalent_wavevectors": 4, "frequency_cm-1": 20, "speed_km_per_s": 3.5, "lifetime_ps": 24, "percent_of_heat": 3.0}, {"branch": 1, "at": "q = (1/13, 0, 0)", "equivalent_wavevectors": 4, "frequency_cm-1": 10, "speed_km_per_s": 1.8, "lifetime_ps": 83, "percent_of_heat": 2.9}, {"branch": 2, "at": "q = (0, 0, 1/5)", "equivalent_wavevectors": 2, "frequency_cm-1": 7, "speed_km_per_s": 1.7, "lifetime_ps": 160, "percent_of_heat": 1.6}, {"branch": 1, "at": "q = (0, 0, 1/5)", "equivalent_wavevectors": 2, "frequency_cm-1": 7, "speed_km_per_s": 1.7, "lifetime_ps": 160, "percent_of_heat": 1.6}, {"branch": 2, "at": "q = (1/13, 0, 1/5)", "equivalent_wavevectors": 8, "frequency_cm-1": 15, "speed_km_per_s": 2.1, "lifetime_ps": 22, "percent_of_heat": 1.6}, {"branch": 1, "at": "q = (1/13, 0, 1/5)", "equivalent_wavevectors": 8, "frequency_cm-1": 14, "speed_km_per_s": 2.0, "lifetime_ps": 23, "percent_of_heat": 1.5}, {"branch": 3, "at": "q = (1/13, 0, 2/5)", "equivalent_wavevectors": 8, "frequency_cm-1": 31, "speed_km_per_s": 2.8, "lifetime_ps": 14, "percent_of_heat": 1.5}], "heat_capacity_weighted_anharmonic_linewidth_percent_of_frequency": 4.8, "cubic_forces_at_classical_thermal_displacements_percent_of_harmonic": 25, "four_phonon_percent_of_heat_carrying_phonons_scattering": 15, "tunnelling_percent_of_conductivity": 11}, "structure": {"cell": {"a": 4.642, "c": 15.936}, "sites": [["Na", "4c", 0, 0.5, 0], ["Na", "4e", 0, 0, 0.142], ["O", "2a", 0, 0, 0], ["I", "4e", 0, 0, 0.348]], "relaxed_in": "r²SCAN", "starting_structure": "a measured one from the Crystallography Open Database"}, "ground_state": {"method": "r²SCAN", "program": "dft", "energy_above_hull_meV_per_atom": 0, "magnetic_order": "none"}, "notes_on_the_results": {"notes": ["The conductivity would be 19% higher without four-phonon scattering, and 1% lower in the relaxation-time approximation.", "Our own correction for the longest sound waves, which phono3py's mesh samples poorly, gives 9% of the conductivity.", "The grains' walls are taken to scatter every phonon. The conductivity in grains includes 0.13 W/(m K) of tunnelling, which was calculated again with the walls' scattering added to the modes' widths. The values by axis within one grain include tunnelling.", "Tunnelling isn't calculated again for the mean values without four-phonon scattering and with one isotope of each element, but is held at 0.13 W/(m K).", "By the fitted force constants, the lowest optical mode at Γ is 55 cm⁻¹, moving the atoms mostly perpendicular to c, with 94% of its kinetic energy on I; and the lowest mode of the waves that double the cell, at the zone-boundary point q = (0, 0, 1), is 28 cm⁻¹, moving the atoms mostly perpendicular to c, with 67% of its kinetic energy on I and 28% on Na (15% on Na1 and 13% on Na2). Under 40 cm⁻¹ the fit can be off by tens of cm⁻¹, and can hide a weak instability. A mode can be low because its atoms are heavy, so these shares needn't show which atom is held most loosely.", "At 300 K its phonons are strongly damped. Heat then also shifts their frequencies, which is left out, and can change the value by a third or more.", "A separate calculation of its harmonic spectrum, by frozen waves, found no imaginary mode at its own wavevectors."]}, "run_times": {"this_property": ["Drawing of randomly displaced supercells: 1 s on 4 vCPUs (AMD EPYC).", "r²SCAN single point, 102 runs: from 9 s (21 atoms, 2×2×2 k-mesh) to 34 s (35 atoms, 2×2×2 k-mesh) on 4 vCPUs (AMD EPYC), summing to 34 min.", "r²SCAN DFPT permittivity and Born charges with their ground state (7 atoms, 75 k-points, further k-points of its own for the field's response): 19 s on 4 vCPUs (AMD EPYC).", "phono3py and FourPhonon, phonon Boltzmann transport with three-phonon scattering and randomly sampled four-phonon processes, after a fit of force constants to given forces (7 atoms, 1,690 three-phonon q-points): 4.0 min on 16 vCPUs (AMD EPYC).", "Together these used 3.3 vCPU-hours."]}}